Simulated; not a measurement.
{"formula": "Sr2MgTeO6", "space_group": "C2/m", "property": "point defect", "of": {"defect": "Li on Mg's site"}, "method": {"name": "HSE06 supercell at one k-point, with the atoms held where r²SCAN left them after a search in PBEsol, and corrected for its size", "program": "VASP 6.6.1, with our DFT code for the band gap and the permittivities, and pydefect 0.10.1 for the correction", "known_error": "Only two deep acceptors' levels were checked, which were 0.06 and 0.13 eV deeper than measured; it binds localised holes less deeply than our study in r²SCAN, by up to 2 eV in the widest gaps."}, "notes": ["Charges from +3 to −1 were calculated, in a supercell of 60 atoms whose images lie 9.7 Å apart. There, at one mean-value k-point, away from Γ, VASP relaxed 15 defect structures with PBEsol, and then, with r²SCAN, the best at each charge that the defect held. A relaxation stops, often at its first step in the second functional, once it is predicted to gain under 4 meV more in the first or 8 meV in the second, and that gain is counted. One that runs out of steps may have up to 50 meV left. The size correction (after Kumagai and Oba) uses a static permittivity of 12.9 to 15.8 by axis.", "VASP then ran HSE06 on four of the defect's structures and on the perfect cell, with the atoms held. Those are the states that were stable in r²SCAN or might become so, and the hybrid hasn't tested any other charge. The valence-band top is the perfect cell's highest level, moved by r²SCAN's step from its k-point to the true top, and the gap of 4.6 eV is HSE06's by our DFT code. These values leave out spin–orbit coupling, which hardly changes the ground state's gap.", "Only the nearest neighbours are listed, so longer bonds may be left out.", "The remaining notes are on the crystal's structure and ground state.", "The gap in r²SCAN is typically 20 to 30% too narrow, by our tests."], "caution": "Some of these results are doubtful; see the notes after them.", "values": {"host_band_gap_eV": 4.58, "stable_charges": null, "transition_levels": [{"charges": "+2/-1", "above_valence_band_eV": null, "below_conduction_band_eV": null}]}, "structure": {"cell": {"a": 9.694, "b": 5.596, "c": 5.63, "beta": 125.43}, "sites": [["Sr", "4i", 0.2499, 0, 0.7481], ["Mg", "2a", 0, 0, 0], ["Te", "2d", 0, 0.5, 0.5], ["O", "4i", 0.2594, 0, 0.2133], ["O", "8j", 0.024, 0.2584, 0.2842]], "relaxed_in": "r²SCAN", "starting_structure": "a calculated one from the Materials Project"}, "ground_state": {"method": "r²SCAN", "program": "our DFT code", "energy_above_hull_meV_per_atom": 0, "magnetic_order": "none"}, "notes_on_the_results": {"notes": ["The study in r²SCAN has these doubts. The closed shell at a charge of +1 came out unstable beside a stable open one, from whose structure it wasn't started. So a lower form or spin of it may have been missed, and its energy and levels aren't settled. By this method a hole also traps itself in the perfect crystal, by 0.46 eV, so no more than the rest of its depth binds it to the defect. The hybrid ran only on its structures, so a level beside a charge of +1 isn't settled here either.", "As the Fermi level rises through the gap, the defect's charge seems to go from +2 to −1. (+2/−1) isn't settled: at a charge of 0, the study in r²SCAN, with self-interaction taken out, traps its hole, and the hybrid binds it less than that study does, and by under 0.6 eV if at all, on a structure from that study. Whatever that state's energy, the charges +1 and −1 cross 0.46 eV above the valence-band top and 4.12 eV below the conduction-band bottom, so the acceptor level is at least that deep. The charge of +2 may not be stable at all, since the state at a charge of 0 may lie lower.", "Counting from the valence-band top, the study from r²SCAN's energies, in the same gap, has (+2/0) unsettled at 0.36 eV; (0/−1) at 0.91 eV. That study's energy at a charge of 0 isn't plain r²SCAN's, whose self-interaction tends to spread a carrier. The trapped hole's energy is taken from its orbital, as calculated in the same structure without that carrier. Not all of that study's levels are settled.", "At a charge of −1, it has 6 O at 2.08 to 2.11 Å, where Mg had 6 O at 2.07 Å. At a charge of +2, with one unpaired electron and 86% of the atoms' spin on two O, it has 6 O at 1.87 to 2.19 Å, where Mg had 6 O at 2.07 Å, and lies 0.3 Å off the site, and one O atom has moved 1.3 Å off its site, and two O have formed a bond of 1.36 Å.", "At a charge of +2, HSE06 leaves a force of 2.0 eV/Å, net of any in the perfect cell, on an atom, so that state might gain up to some tenths of an eV by relaxing. With self-interaction taken out, the study in r²SCAN traps a hole 0.91 eV from the valence-band top, at a charge of 0. Methods can differ by half an eV or more on such a carrier, even on one structure.", "These further numbers aren't settled. A state at a charge of 0 isn't counted, since a carrier is bound less than in r²SCAN with its self-interaction taken out. If it is counted, then by HSE06's own states, at +2, +1, 0 and −1, the metastable (0/−1) lies 0.38 eV above the valence-band top, and (+2/−1) lies 0.53 eV above the valence-band top.", "HSE06 often makes so wide a gap too narrow, by a few tenths of an eV or, in the widest, by over 2 eV, so levels may lie further from one edge or both than is given, and one just inside the true gap may be missed."]}, "run_times": {"this_property": ["Our DFT code, r²SCAN single point (10 atoms, 4×4×4 k-mesh): 4 s on 4 vCPUs (Intel Xeon 6975P-C).", "Our DFT code, HSE06 single point with band energies (10 atoms, 48 k-points, bands at 2 k-points): 35 s on 16 vCPUs (AMD EPYC).", "Our DFT code, r²SCAN single point with band energies (10 atoms, 162 k-points, bands at 4 k-points): 7 s on 4 vCPUs (AMD EPYC).", "Our DFT code, r²SCAN DFPT Γ-point phonons, permittivity and Born charges with their ground state (10 atoms, 4×4×4 k-mesh, further k-points of its own for the field's response): 88 s on 4 vCPUs (Intel Xeon Platinum 8488C).", "pydefect, finite-size charge corrections, 25 runs: 2 to 4 s each on 4 vCPUs, summing to 66 s.", "Its runs, timed or not, include those on the perfect crystal, and the semilocal search for the defect's structures."]}}